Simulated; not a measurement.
{"formula": "Eu5Sn2As6", "space_group": "Pbam", "property": "magnetic ordering temperature, exchange couplings and magnons", "method": {"name": "r²SCAN+U (U = 5.4 eV on Eu) linear response, with a classical Monte Carlo", "program": "The DFT code and UppASD 6.0.2"}, "notes": ["These values belong to the calculated collinear order, which may well not be the real one, and another order would have others.", "The spins are turned slightly, with all the electrons free to relax, and the energy is mapped on E = −Σ J e·e over pairs of unit vectors, so a positive J favours parallel spins.", "The model leaves out anisotropy, which can hold a collinear order against a small gain.", "The Curie–Weiss temperature is much rougher than an ordering temperature, and can have the wrong sign where couplings compete.", "A coupling's neighbours are the number of such pairs that an atom of its first site has, on average.", "An element's sites are numbered as they come in the structure.", "The values leave out spin–orbit coupling.", "The remaining notes are on the crystal's structure and ground state.", "r²SCAN can make the volume of a compound of divalent Eu 5% too small."], "caution": "Some of these results are doubtful; see the notes after them.", "values": {"curie_temperature_K": null, "mean_field_temperature_K": null, "curie_weiss_temperature_K": -1.8, "model_keeps_the_order": false, "magnon_bandwidth_meV": null, "mean_spins_with_what_they_induce_μB": {"Eu1": 7.0, "Eu2": 7.0, "Eu3": 7.0}, "chief_couplings": [{"pair": "Eu3–Eu3", "distance_Å": 3.64, "neighbours": 1, "J_meV": 1.71}, {"pair": "Eu3–Eu3", "distance_Å": 4.2, "neighbours": 2, "J_meV": 0.75}, {"pair": "Eu1–Eu2", "distance_Å": 3.69, "neighbours": 2, "J_meV": 2.9}, {"pair": "Eu2–Eu3", "distance_Å": 3.84, "neighbours": 1, "J_meV": 1.44}, {"pair": "Eu2–Eu3", "distance_Å": 4.04, "neighbours": 1, "J_meV": 0.58}, {"pair": "Eu2–Eu3", "distance_Å": 6.09, "neighbours": 2, "J_meV": -1.98}, {"pair": "Eu1–Eu3", "distance_Å": 6.2, "neighbours": 4, "J_meV": -1.52}, {"pair": "Eu1–Eu1", "distance_Å": 4.2, "neighbours": 2, "J_meV": 0.96}]}, "structure": {"cell": {"a": 12.089, "b": 13.735, "c": 4.205}, "sites": [["Eu", "2a", 0, 0, 0], ["Eu", "4g", 0.1253, 0.2448, 0], ["Eu", "4g", 0.1305, 0.566, 0], ["Sn", "4h", 0.2094, 0.8927, 0.5], ["As", "4g", 0.125, 0.7982, 0], ["As", "4h", 0.0733, 0.3963, 0.5], ["As", "4h", 0.1689, 0.0824, 0.5]], "relaxed_in": "r²SCAN+rVV10", "starting_structure": "a measured one from the Crystallography Open Database"}, "measured": ["The measured magnetic order is antiferromagnetic, with canted moments, by magnetometry, on a single crystal, at low temperature (Day et al., arXiv:2407.06185, 2024).", "The measured Néel temperature is 10.3 K, the upper of two close transitions, from the heat capacity, on a single crystal (Day et al., arXiv:2407.06185, 2024).", "A real order can be non-collinear, or repeat over a longer distance than any of the few arrangements that are calculated."], "ground_state": {"method": "r²SCAN+rVV10", "program": "dft", "energy_above_hull_meV_per_atom": 0, "magnetic_order": "ferromagnetic"}, "notes_on_the_results": {"notes": ["Europium's couplings are weak, so they can be sensitive to the PAW data, to the U, and to the orbitals on which that acts, which here are orthogonalised pseudo-atomic ones.", "In this calculation it is a metal.", "All of one atom's couplings add up to: Eu1 −0.38, Eu2 +0.77, Eu3 −1.75 meV. The model fades them out between 12 and 24 Å, and each sum is of the faded ones, though the chief couplings are given whole.", "Cooled in UppASD, the model ends in a spiral or canted state, 4.7 meV per spin below this order. In that state the Eu2–Eu3 pairs at 6.09 Å that are parallel in this order have a mean cosine of −0.89, and the Eu1–Eu3 pairs at 6.20 Å that are parallel in this order have a mean cosine of −0.50.", "In a classical Monte Carlo (UppASD) the cooled state orders at 23 K, against 37 K in mean field. Since that state isn't the collinear order that was calculated, neither of its temperatures is given as a value. Couplings from small turns may not hold so far from the calculated order, so they suggest only that turning some spins would lower it.", "The response is on a k-mesh of 162 points, with a smearing of 0.1 eV.", "A metal's distant couplings converge slowly. In our test on 142 metals of up to 16 atoms, by the force theorem, a k-mesh 1.5 times as fine, with the couplings faded out by 36 Å, changed the mean-field temperature by a median 1%. It changed those stiffnesses and magnon speeds that we would give as values by a median 3%, and one in ten by over 14%, and it reversed the order's stability against small turns in 9 of the metals.", "The remaining notes are on the crystal's structure and ground state.", "r²SCAN puts europium's filled 4f states too high, which often closes a gap, and then makes its magnetic order unreliable. In that functional the crystal's electrons nearly fill whole bands, so the real one may well be a semiconductor.", "r²SCAN+rVV10 can choose the wrong magnetic order in a metal."]}, "run_times": {"this_property": ["r²SCAN+U single point (26 atoms, 24 k-points, spin-polarised, light settings): 17 s on 16 vCPUs (Intel Xeon).", "r²SCAN+U single point with exchange couplings (26 atoms, 162 k-points, spin-polarised): 63 min on 60 vCPUs (Intel Xeon).", "UppASD, classical Heisenberg Monte Carlo temperature scan with the model's ground state (10 spins and 4,174 couplings per cell, supercells of some thousands of spins): 9.0 min on 2 vCPUs (AMD EPYC).", "Together these used 64 vCPU-hours."]}}